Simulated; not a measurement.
{"formula": "SrTeSe3", "space_group": "Pnma", "property": "orbital make-up of the electronic states", "method": {"name": "r²SCAN+rVV10, with Löwdin's projections of the states", "program": "our DFT code", "known_error": "In our tests on 61 crystals, our DFT code and VASP agreed within 0.05 eV on a centre and 1 point on a share nine times in ten, but another choice of orbitals often changes a share by 10 to 60% of itself, and typically moves a centre by 0.1 eV, or by 0.3 for an early metal's d and 0.7 for a metal's p."}, "notes": ["Our DFT code projects the states on free atoms' orbitals, made orthogonal by Löwdin's method, and our own script averages over energy, so counts and shares are approximate.", "A shell's centre is the mean energy of the middle 80% of its filled states, over all its element's atoms, and its marks are the means around their 10% and 90% points. Its count includes its share of the bonds, so a formally empty shell has one too.", "Energies are from the valence-band top, and states are counted down to −17 eV. A shell may have gaps between its marks, so its centre is a mean and needn't be a level. Weight in a distant band can pull a mark far out, and the centre too.", "The shares of the highest filled and the lowest empty state are means over any states that are degenerate with them. Those within 0.3 eV can differ, since a flatter band nearby can outweigh that state.", "The rest of the states lies in shells that aren't named, such as most elements' outer s, or in no orbital, as between the atoms. Most metals' empty p shells aren't projected on, so their neighbours' counts and shares take in part of that weight.", "The empty d shell of Sr is projected on for the shares, and not for the counts.", "The d shell of Sr is wide enough to take in part of the neighbours' states, so its weight in the filled states can be too high.", "These states are calculated without spin–orbit coupling, which would split Se 4p and Te 5p, and could mix or swap the make-up of the band edges.", "The remaining notes are on the crystal's structure and ground state.", "The ground state's band edges weren't searched for again with spin–orbit coupling, so its gap with that may be too wide. The ground state's two gaps alone don't show whether spin–orbit coupling has inverted the bands."], "caution": "The crystal's structure or ground state is in some doubt; see the notes after the results.", "structure": {"cell": {"a": 8.624, "b": 4.186, "c": 14.919}, "sites": [["Sr", "4c", 0.0916, 0.25, 0.1743], ["Te", "4c", 0.3311, 0.25, 0.9357], ["Se", "4c", 0.1867, 0.25, 0.7819], ["Se", "4c", 0.3603, 0.25, 0.4996], ["Se", "4c", 0.4711, 0.25, 0.1231]], "relaxed_in": "r²SCAN+rVV10", "starting_structure": "a calculated one from the Alexandria database"}, "values": {"filled_shells": {"Te 5s": {"electrons_per_atom": 1.9, "centre_eV": -11.74, "lower_mark_eV": -14.8, "upper_mark_eV": -3.9}, "Te 5p": {"electrons_per_atom": 3.2, "centre_eV": null, "lower_mark_eV": null, "upper_mark_eV": -2.4}, "Se 4p": {"electrons_per_atom": 4.7, "centre_eV": -2.64, "lower_mark_eV": -5.3, "upper_mark_eV": -1.0}}, "shares_within_0.3_eV_of_the_valence_band_top_percent": {"Se 4p": 82, "Te 5s": 9, "Te 5p": 4, "Sr 4d": 2, "the rest": 3}, "shares_within_0.3_eV_of_the_conduction_band_bottom_percent": {"Te 5p": 46, "Se 4p": 39, "Sr 4d": 5, "the rest": 11}, "shares_of_the_highest_filled_state_percent": {"Se 4p": 84, "Te 5s": 12, "Te 5p": 2, "the rest": 2}, "shares_of_the_lowest_empty_state_percent": {"Te 5p": 50, "Se 4p": 34, "Sr 4d": 4, "the rest": 13}}, "ground_state": {"method": "r²SCAN+rVV10", "program": "our DFT code", "energy_above_hull_meV_per_atom": 23, "magnetic_order": "none"}, "notes_on_the_results": {"notes": ["Part of Te 5p lies far down, among the s bands, which pull its lower mark down to −10.3 eV, and can pull its centre too, which comes out at −4.93 eV, so neither is given as a value.", "The remaining notes are on the crystal's structure and ground state.", "The crystal lies 23 meV per atom above another structure of this formula, one built by analogy with a form of SrBiSe₃, in space group P2_12_12_1.", "In r²SCAN+rVV10, a gap as narrow as this crystal's is often half the real one, or less."]}, "run_times": {"this_property": ["Our DFT code, r²SCAN+rVV10 single point with density of states, 2 runs (20 atoms, 84 k-points, 364-point k-mesh for the density of states): 65 to 72 s each on 16 vCPUs (AMD EPYC).", "Of these, the runs added for the analysis of the shells (methods run: r²SCAN+rVV10) used 19 vCPU-minutes.", "Of these, the runs added for the analysis of the band edges (methods run: r²SCAN+rVV10) used 17 vCPU-minutes.", "A calculation may also rest on runs that weren't added for it."]}}